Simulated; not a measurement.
{"material": "amorphous In₂Si₂O₇ on GaSb", "family": "amorphous insulators on silicon, germanium and other cubic channels", "design": {"channel": "GaSb", "host": "Si", "guest": "In", "share": 0.5, "nitrogen": 0}, "what": "one periodic stack of amorphous In₂Si₂O₇ and GaSb(001), with two interfaces", "formula": "Ga48In32O124Sb40Si32", "method": "A stack is periodic, with two abrupt interfaces on GaSb(001), and has no native oxide, interlayer, hydrogen or fixed charge. Both of the channel's faces end in Ga. The insulator has just enough extra anions to take the electrons of the faces' cut bonds. The insulator was melted and quenched between the faces by the learned potential PET-MAD, with every mass set to 25 u, under restraints that keep the channel whole, its back bonds free of anions, the anions apart and the film unpolarised. Then r²SCAN relaxed it for up to about eight steps at one k-point, with the channel's inner planes held, and lined up the two sides by the potentials at their atoms. The insulator's edges are medians over 6 cells of the glass alone, which PET-MAD quenched and r²SCAN relaxed. They are from PBE0 with 1/ε∞ of exact exchange, in one snapshot of PET-MAD's zero-point and 300 K vibrations. The channel's edges are HSE06's at r²SCAN's lattice, with the valence edge raised as spin–orbit coupling raises r²SCAN's. The code is our DFT code, but for the channel's lattice and spin–orbit shift and the glass's ε∞, which are VASP's.", "check_against_measurements": {"summary": "This method failed its check, against internal photoemission from one group on 12 channels and photoemission from seven groups on silicon. Between channels, a change in the insulator's conduction edge over the channel's valence edge was 0.68 eV off (root mean square), where 0.5 was allowed and predicting no change gives 0.70. A change of insulator was 0.69 eV off for electrons, against 0.64, and 0.87 for holes, against 0.92. Without silica, both were about twice as far off as predicting no change. Against internal photoemission, the conduction edges of insulators other than silica lay 0.5 eV too low on silicon, on average, and 0.5 eV too high on germanium. Barriers for holes were 0.7 eV too high on average, and Al₂O₃'s and HfO₂'s on silicon 0.9 to 2.3 eV too high. Nine of the alloy channels weren't compared, SiGe among them. The channel's gap, which the barrier for electrons subtracts, is unchecked, as are the density, the permittivity and the bonds.", "properties": {}}, "caveats": ["The potential feels no long-range field, and it sets where the ions near the interface end up, and so the interface's dipole. Melting eight pairs again in r²SCAN moved their mean barriers by up to 0.7 eV, and the standard errors leave that out.", "A stack has a gap if r²SCAN gives it over 0.3 eV at its one k-point. The others are averaged in, and the mean is unsound if they are the majority.", "By our own rule, a cell is partly crystallised if its cations' strongest Bragg peak is over half a perfect crystal's. Glassy ones have 0.15 to 0.4 of it, and some lie between.", "The hybrid's gaps of these glasses can miss those of real films by about 2 eV either way. Silica's is 9.9 eV against a measured 8.9 (Afanas'ev and Stesmans, 2000)."], "this_stack": {"electron_barrier_ev": null, "hole_barrier_ev": null, "r2scan_gap_at_one_k_point_ev": 0.088}, "mean_of_all_stacks": {"electron_barrier_ev": null, "hole_barrier_ev": null, "percent_with_a_gap": 0.0}, "partly_crystallised": false, "strongest_bragg_peak_of_the_cations": 0.137, "mean_atom_of_the_channel_faces": {"bonds_to_insulator_anions": 2.125, "bonds_to_insulator_cations": 0.0, "bonds_along_the_face": 0.0, "share_with_under_four_bonds": 0.0}, "largest_force_left_ev_angstrom": 0.129, "quench_ps": 14.1, "structure_from_learned_potential": {"lattice_angstrom": [[12.272, 0.0, 0.0], [0.0, 12.272, 0.0], [0.0, 0.0, 34.416]], "sites_fractional": [["Ga", 0.9724, 0.996, 0.4569], ["Ga", 0.2798, 0.2754, 0.4462], ["Ga", 0.0189, 0.486, 0.4602], ["Ga", 0.2732, 0.7601, 0.4342], ["Ga", 0.518, 0.0141, 0.4452], ["Ga", 0.7166, 0.2228, 0.4406], ["Ga", 0.4807, 0.5325, 0.4552], ["Ga", 0.716, 0.7013, 0.451], ["Sb", 0.1251, 0.3719, 0.4038], ["Sb", 0.3785, 0.1268, 0.4007], ["Sb", 0.1153, 0.8823, 0.4042], ["Sb", 0.3821, 0.6194, 0.393], ["Sb", 0.6082, 0.3801, 0.4041], ["Sb", 0.8782, 0.1246, 0.4021], ["Sb", 0.6285, 0.8638, 0.4045], ["Sb", 0.8802, 0.6114, 0.4087], ["Ga", 0.0013, 0.2501, 0.3572], ["Ga", 0.2451, 0.9992, 0.3584], ["Ga", 0.9953, 0.7471, 0.3605], ["Ga", 0.2453, 0.495, 0.3562], ["Ga", 0.5019, 0.2532, 0.3564], ["Ga", 0.7507, 0.9959, 0.3588], ["Ga", 0.5052, 0.7537, 0.3552], ["Ga", 0.7507, 0.4935, 0.3608], ["Sb", 0.125, 0.125, 0.312], ["Sb", 0.375, 0.375, 0.312], ["Sb", 0.125, 0.625, 0.312], ["Sb", 0.375, 0.875, 0.312], ["Sb", 0.625, 0.125, 0.312], ["Sb", 0.875, 0.375, 0.312], ["Sb", 0.625, 0.625, 0.312], ["Sb", 0.875, 0.875, 0.312], ["Ga", 0.0, 0.0, 0.2674], ["Ga", 0.25, 0.25, 0.2674], ["Ga", 0.0, 0.5, 0.2674], ["Ga", 0.25, 0.75, 0.2674], ["Ga", 0.5, 0.0, 0.2674], ["Ga", 0.75, 0.25, 0.2674], ["Ga", 0.5, 0.5, 0.2674], ["Ga", 0.75, 0.75, 0.2674], ["Sb", 0.125, 0.375, 0.2229], ["Sb", 0.375, 0.125, 0.2229], ["Sb", 0.125, 0.875, 0.2229], ["Sb", 0.375, 0.625, 0.2229], ["Sb", 0.625, 0.375, 0.2229], ["Sb", 0.875, 0.125, 0.2229], ["Sb", 0.625, 0.875, 0.2229], ["Sb", 0.875, 0.625, 0.2229], ["Ga", 0.0, 0.25, 0.1783], ["Ga", 0.25, 0.0, 0.1783], ["Ga", 0.0, 0.75, 0.1783], ["Ga", 0.25, 0.5, 0.1783], ["Ga", 0.5, 0.25, 0.1783], ["Ga", 0.75, 0.0, 0.1783], ["Ga", 0.5, 0.75, 0.1783], ["Ga", 0.75, 0.5, 0.1783], ["Sb", 0.125, 0.125, 0.1337], ["Sb", 0.375, 0.375, 0.1337], ["Sb", 0.125, 0.625, 0.1337], ["Sb", 0.375, 0.875, 0.1337], ["Sb", 0.625, 0.125, 0.1337], ["Sb", 0.875, 0.375, 0.1337], ["Sb", 0.625, 0.625, 0.1337], ["Sb", 0.875, 0.875, 0.1337], ["Ga", 0.0026, 0.9989, 0.0913], ["Ga", 0.2539, 0.2495, 0.0852], ["Ga", 0.9954, 0.5042, 0.0884], ["Ga", 0.2564, 0.7431, 0.0908], ["Ga", 0.5093, 0.9998, 0.0863], ["Ga", 0.7431, 0.2571, 0.0886], ["Ga", 0.5133, 0.489, 0.088], ["Ga", 0.7515, 0.7493, 0.0862], ["Sb", 0.1227, 0.3825, 0.0441], ["Sb", 0.389, 0.128, 0.0365], ["Sb", 0.1304, 0.8727, 0.0508], ["Sb", 0.3782, 0.6137, 0.0468], ["Sb", 0.6114, 0.3546, 0.04], ["Sb", 0.8832, 0.1321, 0.0503], ["Sb", 0.6341, 0.8786, 0.0404], ["Sb", 0.8707, 0.6179, 0.0395], ["Ga", 0.97, 0.279, 0.0035], ["Ga", 0.2773, 0.9652, 0.0048], ["Ga", 0.036, 0.7248, 0.0063], ["Ga", 0.2242, 0.5293, 0.0001], ["Ga", 0.4335, 0.2222, 0.9661], ["Ga", 0.7761, 0.0168, 0.0003], ["Ga", 0.4707, 0.7663, 0.0057], ["Ga", 0.7607, 0.4518, 0.9972], ["O", 0.7207, 0.5741, 0.8809], ["O", 0.1668, 0.0747, 0.6244], ["O", 0.1211, 0.096, 0.6978], ["O", 0.4968, 0.6287, 0.7641], ["O", 0.8394, 0.7899, 0.9283], ["Si", 0.1947, 0.3949, 0.7246], ["O", 0.3709, 0.9674, 0.5893], ["O", 0.9507, 0.7642, 0.8514], ["O", 0.6862, 0.1169, 0.9775], ["O", 0.3865, 0.5989, 0.6721], ["Si", 0.7534, 0.0694, 0.8652], ["O", 0.6162, 0.571, 0.6353], ["O", 0.7716, 0.9481, 0.8442], ["In", 0.7188, 0.3766, 0.7116], ["In", 0.6646, 0.2819, 0.5419], ["Si", 0.6568, 0.2428, 0.6442], ["Si", 0.8689, 0.6113, 0.7288], ["O", 0.6487, 0.0844, 0.4655], ["In", 0.2987, 0.6973, 0.8564], ["Si", 0.7424, 0.4539, 0.9013], ["O", 0.4312, 0.5539, 0.9216], ["O", 0.3947, 0.367, 0.6425], ["In", 0.9607, 0.8562, 0.7184], ["In", 0.4363, 0.296, 0.6965], ["O", 0.201, 0.5299, 0.73], ["Si", 0.4099, 0.8434, 0.5847], ["Si", 0.4389, 0.3634, 0.5098], ["O", 0.1441, 0.7188, 0.8923], ["Si", 0.7589, 0.7723, 0.7744], ["In", 0.2564, 0.8535, 0.7247], ["In", 0.491, 0.8558, 0.92], ["O", 0.2768, 0.5297, 0.6059], ["Si", 0.2108, 0.0476, 0.6681], ["O", 0.827, 0.9984, 0.6137], ["O", 0.6577, 0.4561, 0.5725], ["O", 0.4429, 0.3686, 0.9612], ["In", 0.9314, 0.664, 0.6372], ["O", 0.2529, 0.895, 0.5048], ["In", 0.5897, 0.8372, 0.8332], ["O", 0.2434, 0.9892, 0.7551], ["O", 0.4456, 0.604, 0.5722], ["O", 0.6477, 0.8397, 0.761], ["O", 0.6613, 0.7218, 0.5611], ["O", 0.5832, 0.9681, 0.7033], ["Si", 0.8591, 0.8754, 0.6067], ["O", 0.9955, 0.9363, 0.9019], ["In", 0.6342, 0.7419, 0.627], ["In", 0.2108, 0.7898, 0.9434], ["O", 0.9986, 0.5677, 0.872], ["O", 0.0971, 0.3509, 0.7531], ["O", 0.9143, 0.4409, 0.4946], ["O", 0.0852, 0.967, 0.8102], ["In", 0.6307, 0.11, 0.7297], ["In", 0.2916, 0.3348, 0.5947], ["O", 0.3084, 0.3302, 0.7365], ["O", 0.6796, 0.1552, 0.8424], ["O", 0.6915, 0.202, 0.602], ["Si", 0.0541, 0.6836, 0.8602], ["In", 0.9785, 0.1029, 0.9215], ["Si", 0.9341, 0.8743, 0.9382], ["O", 0.3382, 0.5438, 0.8412], ["O", 0.3982, 0.8205, 0.4588], ["Si", 0.7096, 0.486, 0.6151], ["O", 0.2508, 0.3511, 0.8203], ["Si", 0.6126, 0.0793, 0.941], ["O", 0.9767, 0.83, 0.6235], ["O", 0.9355, 0.9927, 0.6891], ["In", 0.1473, 0.8219, 0.6169], ["O", 0.2476, 0.4521, 0.9522], ["O", 0.6898, 0.3768, 0.6435], ["O", 0.3431, 0.0395, 0.8975], ["O", 0.1582, 0.6568, 0.9829], ["In", 0.5211, 0.5925, 0.7081], ["In", 0.944, 0.4155, 0.7628], ["O", 0.5059, 0.2481, 0.5198], ["O", 0.5335, 0.9816, 0.9542], ["In", 0.588, 0.6122, 0.9229], ["O", 0.2174, 0.9109, 0.6675], ["O", 0.3939, 0.3587, 0.465], ["O", 0.1046, 0.7785, 0.7277], ["Si", 0.2022, 0.0161, 0.7983], ["O", 0.9803, 0.4051, 0.8216], ["Si", 0.8781, 0.3196, 0.5066], ["O", 0.6487, 0.3722, 0.8895], ["O", 0.0069, 0.1253, 0.5721], ["In", 0.3677, 0.2386, 0.7887], ["O", 0.2105, 0.9841, 0.9542], ["In", 0.3669, 0.1284, 0.5294], ["O", 0.9557, 0.1878, 0.7944], ["In", 0.9472, 0.9437, 0.8411], ["O", 0.8824, 0.1056, 0.8721], ["O", 0.3465, 0.8404, 0.9848], ["Si", 0.3439, 0.415, 0.8454], ["Si", 0.5708, 0.8492, 0.7212], ["O", 0.7139, 0.4979, 0.9469], ["In", 0.558, 0.2515, 0.8644], ["O", 0.385, 0.1951, 0.5836], ["O", 0.075, 0.3575, 0.8821], ["O", 0.534, 0.1985, 0.654], ["O", 0.6123, 0.7638, 0.888], ["O", 0.8418, 0.9863, 0.4825], ["O", 0.7565, 0.2938, 0.4864], ["In", 0.0978, 0.2712, 0.8128], ["O", 0.5414, 0.7326, 0.9607], ["O", 0.7274, 0.1104, 0.5343], ["O", 0.1456, 0.4908, 0.4889], ["O", 0.8406, 0.2996, 0.5524], ["O", 0.2908, 0.7215, 0.7631], ["In", 0.79, 0.7301, 0.8761], ["O", 0.5037, 0.8287, 0.6158], ["O", 0.9663, 0.5865, 0.7605], ["O", 0.4335, 0.1422, 0.8362], ["In", 0.4234, 0.0894, 0.6259], ["O", 0.7133, 0.2167, 0.6868], ["O", 0.308, 0.752, 0.596], ["Si", 0.3125, 0.6264, 0.5751], ["Si", 0.2441, 0.0814, 0.924], ["O", 0.185, 0.6887, 0.468], ["Si", 0.7256, 0.0212, 0.4996], ["Si", 0.4191, 0.7292, 0.7731], ["In", 0.4549, 0.5132, 0.6251], ["Si", 0.9908, 0.1115, 0.6878], ["O", 0.2119, 0.1498, 0.8009], ["O", 0.8266, 0.5414, 0.6194], ["O", 0.8086, 0.3137, 0.7592], ["Si", 0.8674, 0.1874, 0.7602], ["O", 0.7264, 0.7437, 0.8188], ["O", 0.6709, 0.909, 0.5173], ["O", 0.3346, 0.3754, 0.8921], ["O", 0.6953, 0.0431, 0.9067], ["O", 0.594, 0.6306, 0.4729], ["Si", 0.1575, 0.953, 0.5298], ["O", 0.4944, 0.204, 0.7442], ["O", 0.8778, 0.3749, 0.9827], ["O", 0.2989, 0.9695, 0.8278], ["Si", 0.0784, 0.1655, 0.6095], ["O", 0.5398, 0.4497, 0.5037], ["O", 0.8652, 0.4132, 0.8909], ["In", 0.2173, 0.5531, 0.6649], ["O", 0.7896, 0.7856, 0.633], ["O", 0.4471, 0.8304, 0.7404], ["O", 0.7713, 0.0987, 0.7604], ["O", 0.4409, 0.0016, 0.4955], ["O", 0.8699, 0.8385, 0.7683], ["O", 0.3425, 0.7896, 0.9036], ["O", 0.1423, 0.1319, 0.8996], ["Si", 0.3724, 0.4422, 0.932], ["O", 0.4559, 0.3551, 0.8288], ["O", 0.8881, 0.9824, 0.9627], ["O", 0.9694, 0.2335, 0.4922], ["O", 0.907, 0.6974, 0.6963], ["In", 0.1626, 0.3045, 0.9284], ["O", 0.3302, 0.0993, 0.6752], ["O", 0.0376, 0.2205, 0.9595], ["Si", 0.7397, 0.802, 0.5334], ["O", 0.7607, 0.6572, 0.7501], ["O", 0.988, 0.1735, 0.6449], ["O", 0.212, 0.0658, 0.5464], ["O", 0.3555, 0.3942, 0.5437], ["O", 0.1133, 0.875, 0.5627], ["O", 0.8395, 0.8416, 0.5612], ["O", 0.4346, 0.7659, 0.8181], ["O", 0.4326, 0.8193, 0.5384], ["O", 0.9338, 0.192, 0.7185], ["O", 0.2485, 0.213, 0.4938], ["O", 0.0337, 0.8148, 0.9618], ["O", 0.1392, 0.6749, 0.8233], ["O", 0.2888, 0.1919, 0.9472], ["O", 0.4989, 0.9505, 0.8624], ["O", 0.1379, 0.2731, 0.5923], ["In", 0.5864, 0.5903, 0.5332], ["In", 0.1315, 0.6473, 0.7648], ["Si", 0.3927, 0.0267, 0.8539], ["O", 0.1056, 0.6635, 0.641], ["O", 0.2315, 0.6299, 0.5396], ["Si", 0.3822, 0.8791, 0.4997], ["Si", 0.978, 0.4374, 0.8677], ["O", 0.5946, 0.7473, 0.6915], ["O", 0.7823, 0.7325, 0.4974], ["O", 0.5328, 0.1806, 0.9262], ["O", 0.0668, 0.0066, 0.4993], ["In", 0.0999, 0.1784, 0.5212], ["O", 0.177, 0.3911, 0.6778], ["In", 0.8396, 0.1323, 0.5793], ["O", 0.8454, 0.4894, 0.712], ["O", 0.3607, 0.5698, 0.4858], ["O", 0.5599, 0.4275, 0.7086], ["Si", 0.2326, 0.5897, 0.4936]]}, "structure_after_r2scan": {"lattice_angstrom": [[12.272, 0.0, 0.0], [0.0, 12.272, 0.0], [0.0, 0.0, 34.416]], "sites_fractional": [["Ga", 0.9641, 0.0036, 0.4585], ["Ga", 0.2832, 0.2832, 0.4479], ["Ga", 0.0295, 0.4817, 0.4614], ["Ga", 0.2657, 0.7656, 0.4339], ["Ga", 0.5149, 0.0135, 0.4452], ["Ga", 0.715, 0.2233, 0.4407], ["Ga", 0.469, 0.5199, 0.4442], ["Ga", 0.7074, 0.6932, 0.4461], ["Sb", 0.1267, 0.3704, 0.4042], ["Sb", 0.3775, 0.1299, 0.4027], ["Sb", 0.1087, 0.8862, 0.4056], ["Sb", 0.3684, 0.6269, 0.3901], ["Sb", 0.6085, 0.3775, 0.403], ["Sb", 0.8741, 0.1258, 0.4023], ["Sb", 0.6246, 0.8639, 0.4044], ["Sb", 0.8812, 0.6084, 0.4093], ["Ga", 0.001, 0.2491, 0.3571], ["Ga", 0.2435, 0.9993, 0.3592], ["Ga", 0.9945, 0.7467, 0.3605], ["Ga", 0.2408, 0.4922, 0.3546], ["Ga", 0.4998, 0.2509, 0.3557], ["Ga", 0.7486, 0.9945, 0.3584], ["Ga", 0.5048, 0.7544, 0.3544], ["Ga", 0.7523, 0.4952, 0.36], ["Sb", 0.125, 0.125, 0.312], ["Sb", 0.375, 0.375, 0.312], ["Sb", 0.125, 0.625, 0.312], ["Sb", 0.375, 0.875, 0.312], ["Sb", 0.625, 0.125, 0.312], ["Sb", 0.875, 0.375, 0.312], ["Sb", 0.625, 0.625, 0.312], ["Sb", 0.875, 0.875, 0.312], ["Ga", 0.0, 0.0, 0.2674], ["Ga", 0.25, 0.25, 0.2674], ["Ga", 0.0, 0.5, 0.2674], ["Ga", 0.25, 0.75, 0.2674], ["Ga", 0.5, 0.0, 0.2674], ["Ga", 0.75, 0.25, 0.2674], ["Ga", 0.5, 0.5, 0.2674], ["Ga", 0.75, 0.75, 0.2674], ["Sb", 0.125, 0.375, 0.2229], ["Sb", 0.375, 0.125, 0.2229], ["Sb", 0.125, 0.875, 0.2229], ["Sb", 0.375, 0.625, 0.2229], ["Sb", 0.625, 0.375, 0.2229], ["Sb", 0.875, 0.125, 0.2229], ["Sb", 0.625, 0.875, 0.2229], ["Sb", 0.875, 0.625, 0.2229], ["Ga", 0.0, 0.25, 0.1783], ["Ga", 0.25, 0.0, 0.1783], ["Ga", 0.0, 0.75, 0.1783], ["Ga", 0.25, 0.5, 0.1783], ["Ga", 0.5, 0.25, 0.1783], ["Ga", 0.75, 0.0, 0.1783], ["Ga", 0.5, 0.75, 0.1783], ["Ga", 0.75, 0.5, 0.1783], ["Sb", 0.125, 0.125, 0.1337], ["Sb", 0.375, 0.375, 0.1337], ["Sb", 0.125, 0.625, 0.1337], ["Sb", 0.375, 0.875, 0.1337], ["Sb", 0.625, 0.125, 0.1337], ["Sb", 0.875, 0.375, 0.1337], ["Sb", 0.625, 0.625, 0.1337], ["Sb", 0.875, 0.875, 0.1337], ["Ga", 0.0004, 0.0015, 0.091], ["Ga", 0.253, 0.2495, 0.0856], ["Ga", 0.9924, 0.5063, 0.0886], ["Ga", 0.2533, 0.7448, 0.091], ["Ga", 0.5082, 0.0013, 0.0863], ["Ga", 0.7415, 0.2576, 0.0891], ["Ga", 0.5111, 0.489, 0.0882], ["Ga", 0.75, 0.7503, 0.0865], ["Sb", 0.1189, 0.3817, 0.0443], ["Sb", 0.3845, 0.1267, 0.0359], ["Sb", 0.1257, 0.8719, 0.0497], ["Sb", 0.3717, 0.6112, 0.0468], ["Sb", 0.6062, 0.3516, 0.0399], ["Sb", 0.8785, 0.1325, 0.0494], ["Sb", 0.6311, 0.8788, 0.04], ["Sb", 0.8648, 0.6174, 0.0385], ["Ga", 0.9653, 0.2815, 0.004], ["Ga", 0.2736, 0.9624, 0.0044], ["Ga", 0.0276, 0.7269, 0.0055], ["Ga", 0.2163, 0.5298, 0.0005], ["Ga", 0.426, 0.2206, 0.9661], ["Ga", 0.7693, 0.018, 0.9997], ["Ga", 0.4661, 0.7642, 0.008], ["Ga", 0.7558, 0.4513, 0.9979], ["O", 0.7117, 0.5732, 0.8817], ["O", 0.1543, 0.0776, 0.6246], ["O", 0.1133, 0.0924, 0.6986], ["O", 0.4851, 0.6205, 0.7592], ["O", 0.8291, 0.7941, 0.9275], ["Si", 0.1809, 0.3852, 0.7246], ["O", 0.3589, 0.9633, 0.5916], ["O", 0.9388, 0.7519, 0.8511], ["O", 0.6826, 0.114, 0.9736], ["O", 0.3864, 0.5825, 0.6648], ["Si", 0.7484, 0.0772, 0.8664], ["O", 0.6138, 0.5623, 0.6433], ["O", 0.7867, 0.9631, 0.8449], ["In", 0.698, 0.3636, 0.7195], ["In", 0.6568, 0.3016, 0.54], ["Si", 0.6559, 0.232, 0.6502], ["Si", 0.8525, 0.6086, 0.7318], ["O", 0.6442, 0.0863, 0.4651], ["In", 0.2857, 0.6826, 0.8588], ["Si", 0.7294, 0.4508, 0.9011], ["O", 0.4158, 0.5513, 0.9181], ["O", 0.3806, 0.3601, 0.6428], ["In", 0.9439, 0.8541, 0.7202], ["In", 0.4214, 0.2851, 0.6966], ["O", 0.1886, 0.5202, 0.7297], ["Si", 0.3979, 0.8397, 0.586], ["Si", 0.4421, 0.3695, 0.5131], ["O", 0.1324, 0.7094, 0.892], ["Si", 0.7434, 0.7785, 0.7762], ["In", 0.2414, 0.8518, 0.7231], ["In", 0.4743, 0.8497, 0.9245], ["O", 0.2569, 0.5212, 0.6047], ["Si", 0.2021, 0.0492, 0.6673], ["O", 0.8206, 0.985, 0.6095], ["O", 0.6283, 0.4286, 0.5883], ["O", 0.4324, 0.3672, 0.9589], ["In", 0.9224, 0.6547, 0.6394], ["O", 0.244, 0.8971, 0.5044], ["In", 0.5532, 0.8109, 0.8354], ["O", 0.2493, 0.9837, 0.7558], ["O", 0.4352, 0.605, 0.5751], ["O", 0.6361, 0.8405, 0.7586], ["O", 0.6358, 0.718, 0.5555], ["O", 0.5656, 0.9649, 0.7021], ["Si", 0.8465, 0.8606, 0.6033], ["O", 0.9829, 0.9403, 0.8989], ["In", 0.6212, 0.7279, 0.6233], ["In", 0.1999, 0.7885, 0.9437], ["O", 0.9923, 0.5555, 0.8715], ["O", 0.0834, 0.3426, 0.7535], ["O", 0.9255, 0.4397, 0.4966], ["O", 0.0762, 0.952, 0.8035], ["In", 0.6158, 0.0963, 0.7346], ["In", 0.2772, 0.3316, 0.5952], ["O", 0.2936, 0.3195, 0.7366], ["O", 0.6688, 0.153, 0.8404], ["O", 0.6979, 0.194, 0.6092], ["Si", 0.0436, 0.6724, 0.8597], ["In", 0.9671, 0.1073, 0.9223], ["Si", 0.9262, 0.8777, 0.9363], ["O", 0.3249, 0.5341, 0.839], ["O", 0.3926, 0.8181, 0.46], ["Si", 0.704, 0.4712, 0.6244], ["O", 0.2368, 0.3415, 0.82], ["Si", 0.6027, 0.0745, 0.9392], ["O", 0.9645, 0.8142, 0.6197], ["O", 0.9305, 0.9858, 0.6871], ["In", 0.1352, 0.8163, 0.6175], ["O", 0.2354, 0.4515, 0.9516], ["O", 0.6966, 0.365, 0.6544], ["O", 0.3339, 0.0365, 0.8985], ["O", 0.15, 0.6567, 0.9825], ["In", 0.5142, 0.5826, 0.7029], ["In", 0.9322, 0.4095, 0.7627], ["O", 0.4979, 0.247, 0.5191], ["O", 0.5225, 0.9805, 0.9548], ["In", 0.5749, 0.6035, 0.9249], ["O", 0.2088, 0.9124, 0.6666], ["O", 0.397, 0.376, 0.4675], ["O", 0.0885, 0.7805, 0.7297], ["Si", 0.1939, 0.0079, 0.7973], ["O", 0.9619, 0.3961, 0.8212], ["Si", 0.8751, 0.3221, 0.5071], ["O", 0.6336, 0.3748, 0.8864], ["O", 0.9938, 0.1246, 0.5729], ["In", 0.3533, 0.2284, 0.7889], ["O", 0.2015, 0.9806, 0.9543], ["In", 0.3623, 0.1318, 0.5285], ["O", 0.9456, 0.1705, 0.7976], ["In", 0.9454, 0.9261, 0.8373], ["O", 0.8544, 0.1428, 0.882], ["O", 0.3459, 0.8394, 0.9829], ["Si", 0.3299, 0.4056, 0.8448], ["Si", 0.5577, 0.844, 0.7191], ["O", 0.7, 0.4899, 0.9469], ["In", 0.548, 0.2447, 0.8644], ["O", 0.3727, 0.1928, 0.584], ["O", 0.0601, 0.3436, 0.8803], ["O", 0.5271, 0.1971, 0.6543], ["O", 0.5931, 0.7539, 0.8897], ["O", 0.8364, 0.9931, 0.4862], ["O", 0.7554, 0.3019, 0.485], ["In", 0.0829, 0.2618, 0.8158], ["O", 0.5338, 0.7246, 0.9626], ["O", 0.7123, 0.1171, 0.5347], ["O", 0.1619, 0.4843, 0.4887], ["O", 0.8291, 0.3056, 0.5522], ["O", 0.2777, 0.7095, 0.7553], ["In", 0.7736, 0.7308, 0.8776], ["O", 0.4967, 0.8258, 0.6151], ["O", 0.9558, 0.5818, 0.7607], ["O", 0.4209, 0.1309, 0.8354], ["In", 0.4206, 0.0877, 0.6254], ["O", 0.6982, 0.2011, 0.694], ["O", 0.2968, 0.7486, 0.5985], ["Si", 0.3017, 0.6214, 0.5785], ["Si", 0.2341, 0.0793, 0.9246], ["O", 0.1901, 0.6823, 0.468], ["Si", 0.7168, 0.0253, 0.5006], ["Si", 0.4037, 0.7172, 0.7684], ["In", 0.466, 0.4847, 0.6175], ["Si", 0.9825, 0.1065, 0.6888], ["O", 0.1967, 0.1412, 0.8003], ["O", 0.8205, 0.528, 0.6227], ["O", 0.8009, 0.3012, 0.7626], ["Si", 0.8572, 0.1743, 0.7632], ["O", 0.7074, 0.7576, 0.8209], ["O", 0.661, 0.9115, 0.5169], ["O", 0.3163, 0.3712, 0.8917], ["O", 0.673, 0.0318, 0.9026], ["O", 0.5808, 0.6179, 0.4636], ["Si", 0.151, 0.9561, 0.5304], ["O", 0.4792, 0.1934, 0.7457], ["O", 0.871, 0.3739, 0.9822], ["O", 0.2798, 0.9623, 0.8303], ["Si", 0.0637, 0.166, 0.6101], ["O", 0.5523, 0.4447, 0.5161], ["O", 0.8519, 0.4087, 0.8913], ["In", 0.2173, 0.543, 0.6646], ["O", 0.7766, 0.7727, 0.6304], ["O", 0.4351, 0.8233, 0.7388], ["O", 0.7617, 0.0851, 0.7623], ["O", 0.4342, 0.0007, 0.4963], ["O", 0.8576, 0.8415, 0.7716], ["O", 0.3302, 0.7834, 0.9032], ["O", 0.1332, 0.1291, 0.8997], ["Si", 0.3582, 0.4401, 0.9309], ["O", 0.4414, 0.3447, 0.8292], ["O", 0.8835, 0.9839, 0.962], ["O", 0.9614, 0.2291, 0.4942], ["O", 0.8882, 0.6937, 0.6981], ["In", 0.1536, 0.3028, 0.9282], ["O", 0.3206, 0.1039, 0.6736], ["O", 0.0323, 0.2225, 0.96], ["Si", 0.7218, 0.7964, 0.5303], ["O", 0.7505, 0.6592, 0.7552], ["O", 0.9778, 0.1735, 0.647], ["O", 0.2071, 0.0687, 0.5462], ["O", 0.3589, 0.3989, 0.5478], ["O", 0.1092, 0.8786, 0.564], ["O", 0.8241, 0.8236, 0.5586], ["O", 0.4081, 0.7483, 0.8145], ["O", 0.4186, 0.8156, 0.5392], ["O", 0.9248, 0.1796, 0.7215], ["O", 0.2456, 0.2234, 0.4954], ["O", 0.0251, 0.8144, 0.9593], ["O", 0.1279, 0.6668, 0.8223], ["O", 0.2798, 0.1895, 0.9475], ["O", 0.48, 0.9369, 0.8622], ["O", 0.1227, 0.2725, 0.5913], ["In", 0.5281, 0.6187, 0.5216], ["In", 0.1198, 0.6419, 0.7634], ["Si", 0.378, 0.0183, 0.8547], ["O", 0.0986, 0.6588, 0.6448], ["O", 0.2326, 0.6319, 0.5399], ["Si", 0.3731, 0.8802, 0.5], ["Si", 0.9634, 0.4271, 0.8674], ["O", 0.5834, 0.7437, 0.6896], ["O", 0.7621, 0.731, 0.4932], ["O", 0.523, 0.1778, 0.9252], ["O", 0.0604, 0.0103, 0.5004], ["In", 0.0958, 0.1825, 0.5227], ["O", 0.1654, 0.3821, 0.6777], ["In", 0.8266, 0.1282, 0.5788], ["O", 0.8208, 0.4859, 0.7176], ["O", 0.3758, 0.577, 0.4893], ["O", 0.5417, 0.4146, 0.7116], ["Si", 0.241, 0.5889, 0.4948]]}, "definitions": "The barrier for holes is the channel's valence edge less the insulator's, and that for electrons is the insulator's conduction edge less the channel's. By our own rule, the glass's valence edge passes over one filled level for every 20 anions, which in oxides usually puts it 0.2 to 0.7 eV under the highest, and with nitrogen can put it further. Its conduction edge passes over up to as many empty levels that are spread over fewer than ten atoms.", "notes_on_the_results": {"why_null": "Most of this design's stacks have no gap, so charge can cross their interfaces and pin the line-up. The mean barriers are left null, as are those of each stack with no gap."}, "run_times": ["r²SCAN and HSE06 on the channel's crystal in our DFT code (8 atoms): 64 s on 16 vCPUs (AMD EPYC).", "melt, quench and vibrations of the glass with PET-MAD, 6 runs (121 atoms): 1,505 to 3,036 s each on 4 vCPUs (AMD EPYC, Intel Xeon).", "r²SCAN relaxation of the glass in our DFT code, 6 runs (121 atoms): 483 to 802 s each on 16 vCPUs (AMD EPYC, Intel Xeon).", "levels of the glass in our DFT code, once with HSE06 and twice with dielectric-dependent PBE0, 6 runs (121 atoms): 249 to 633 s each on 16 vCPUs (AMD EPYC, Intel Xeon).", "melt and quench of the insulator on the channel with PET-MAD, 10 runs (276 atoms): 669 to 1,914 s each on 16 vCPUs (AMD EPYC, Intel Xeon).", "r²SCAN relaxation of the stack in our DFT code, 10 runs (276 atoms): 491 to 1,558 s each on 16 vCPUs (AMD EPYC, Intel Xeon)."]}